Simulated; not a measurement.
{"formula": "CaTe", "space_group": "Fm-3m", "property": "formation and cohesive energy", "units": {"formation energy": "eV per atom", "cohesive energy": "eV per atom"}, "notes": ["The measured volume is a single paper's, mostly at room temperature, and other papers' can differ from it by 1 or 2%.", "These energies are for 0 K, without zero-point motion, and without spin–orbit coupling unless their method names it.", "The starting structure is a measured one from the Crystallography Open Database, with 2 atoms in the primitive cell.", "A method without structure_from relaxed the crystal itself. Its time sums all of its runs on this crystal, with any search of magnetic orders. A method with structure_from starts from that ground state, whose runs its time leaves out, and so does one with relaxed_again_from, which then relaxes the crystal by its own method. Runs on elements and free atoms, which many crystals share, are mostly left out too. Machines differ, so like runs' times can differ severalfold. K-points are counted before symmetry."], "calculated": {"the local density approximation": [{"method": "LDA", "program": "our DFT code", "notes": ["Its PAW files were made for PBE, and in tests two programs' LDA formation energies typically differed by 0.01 eV per atom, and by 0.02 in oxides."], "values": {"formation energy": -1.715}, "volume_above_measured_percent": -6.1, "vCPU_hours": 0.0067, "longest_run": "Our DFT code, LDA relaxation (2 atoms, 5×5×5 k-mesh, 4 steps): 2 s on 4 vCPUs (AMD EPYC)"}], "GGAs": [{"method": "AM05", "program": "VASP 6.6.1", "values": {"formation energy": -1.621}, "volume_above_measured_percent": -1.0}, {"method": "BLYP", "program": "our DFT code", "values": {"formation energy": -1.765}, "volume_above_measured_percent": 7.4, "vCPU_hours": 0.0089, "longest_run": "Our DFT code, BLYP relaxation (2 atoms, 5×5×5 k-mesh, 4 steps): 2 s on 4 vCPUs (AMD EPYC)"}, {"method": "PBE", "program": "VASP 6.6.1", "values": {"formation energy": -1.653}, "volume_above_measured_percent": 2.6}, {"method": "PBE", "program": "our DFT code", "values": {"formation energy": -1.656}, "volume_above_measured_percent": 2.5, "vCPU_hours": 0.0078, "longest_run": "Our DFT code, PBE single point (2 atoms, 5×5×5 k-mesh, spin-polarised): 1 s on 4 vCPUs (AMD EPYC)"}, {"method": "PBEsol", "program": "our DFT code", "values": {"formation energy": -1.661}, "volume_above_measured_percent": -2.3, "vCPU_hours": 0.0089, "longest_run": "Our DFT code, PBEsol relaxation (2 atoms, 5×5×5 k-mesh, 4 steps): 2 s on 4 vCPUs (AMD EPYC)"}, {"method": "PBEsol", "program": "VASP 6.6.1", "values": {"formation energy": -1.658}, "volume_above_measured_percent": -2.2}, {"method": "revPBE", "program": "our DFT code", "values": {"formation energy": -1.642}, "volume_above_measured_percent": 5.7, "vCPU_hours": 0.01, "longest_run": "Our DFT code, revPBE single point (2 atoms, 5×5×5 k-mesh, spin-polarised): 2 s on 4 vCPUs (AMD EPYC)"}, {"method": "RPBE", "program": "our DFT code", "values": {"formation energy": -1.624}, "volume_above_measured_percent": 6.9, "vCPU_hours": 0.0089, "longest_run": "Our DFT code, RPBE relaxation (2 atoms, 5×5×5 k-mesh, 4 steps): 2 s on 4 vCPUs (AMD EPYC)"}], "GGAs with dispersion forces": [{"method": "BEEF-vdW", "program": "VASP 6.6.1", "values": {"formation energy": -1.684}, "volume_above_measured_percent": 5.2}, {"method": "optB86b-vdW", "program": "VASP 6.6.1", "values": {"formation energy": -1.719}, "volume_above_measured_percent": -0.5}, {"method": "optB88-vdW", "program": "VASP 6.6.1", "values": {"formation energy": -1.773}, "volume_above_measured_percent": 0.5}, {"method": "PBE+D3", "program": "our DFT code", "values": {"formation energy": -1.695}, "volume_above_measured_percent": -2.5, "vCPU_hours": 0.0089, "longest_run": "Our DFT code, PBE+D3 single point (2 atoms, 5×5×5 k-mesh, spin-polarised): 1 s on 4 vCPUs (AMD EPYC)"}, {"method": "rev-vdW-DF2", "program": "VASP 6.6.1", "values": {"formation energy": -1.709}, "volume_above_measured_percent": -0.3}, {"method": "revPBE+D3", "program": "our DFT code", "values": {"formation energy": -1.712}, "volume_above_measured_percent": -3.7, "vCPU_hours": 0.0078, "longest_run": "Our DFT code, revPBE+D3 relaxation (2 atoms, 5×5×5 k-mesh, 4 steps): 2 s on 4 vCPUs (AMD EPYC)"}, {"method": "rVV10", "program": "VASP 6.6.1", "values": {"formation energy": -1.669}, "volume_above_measured_percent": 2.8}, {"method": "vdW-DF-cx", "program": "VASP 6.6.1", "values": {"formation energy": -1.704}, "volume_above_measured_percent": -1.3}, {"method": "vdW-DF2", "program": "VASP 6.6.1", "values": {"formation energy": -1.761}, "volume_above_measured_percent": 8.0}, {"method": "vdW-DF3-opt2", "program": "VASP 6.6.1", "values": {"formation energy": -1.708}, "volume_above_measured_percent": -1.1}], "meta-GGAs": [{"method": "LAK", "program": "VASP 6.6.1", "values": {"formation energy": -1.761}, "volume_above_measured_percent": 5.2}, {"method": "MS2", "program": "VASP 6.6.1", "values": {"formation energy": -1.737}, "volume_above_measured_percent": 1.6}, {"method": "OFR2", "program": "VASP 6.6.1", "notes": ["In our tests this functional took one or more elements, which it isn't run on, to energies that seem too low by over 0.1 eV per atom. A compound could do the same."], "values": {"formation energy": -1.774}, "volume_above_measured_percent": -1.8}, {"method": "revTPSS", "program": "VASP 6.6.1", "notes": ["In our tests this functional took one or more elements, which it isn't run on, to energies that seem too low by over 0.1 eV per atom. A compound could do the same."], "values": {"formation energy": -1.754}, "volume_above_measured_percent": 1.5}, {"method": "r²SCAN", "program": "our DFT code", "values": {"formation energy": -1.925, "cohesive energy": 4.1}, "volume_above_measured_percent": 1.7, "vCPU_hours": 0.014, "longest_run": "Our DFT code, r²SCAN single point (2 atoms, 5×5×5 k-mesh, spin-polarised): 3 s on 4 vCPUs (Intel Xeon)"}, {"method": "r²SCAN", "program": "VASP 6.6.1", "values": {"formation energy": -1.924, "cohesive energy": 4.1}, "volume_above_measured_percent": 1.9}, {"method": "r²SCAN", "program": "ABINIT 10.8.3", "values": {"formation energy": -1.924}, "volume_above_measured_percent": 2.0}, {"method": "r²SCAN+D3", "program": "our DFT code", "values": {"formation energy": -1.95}, "volume_above_measured_percent": -0.4, "vCPU_hours": 0.014, "longest_run": "Our DFT code, r²SCAN+D3 single point (2 atoms, 5×5×5 k-mesh, spin-polarised): 3 s on 4 vCPUs (AMD EPYC)"}, {"method": "r²SCAN+D4", "program": "our DFT code", "values": {"formation energy": -1.938}, "volume_above_measured_percent": 0.4, "vCPU_hours": 0.012, "longest_run": "Our DFT code, r²SCAN+D4 relaxation (2 atoms, 5×5×5 k-mesh, 4 steps): 3 s on 4 vCPUs (AMD EPYC)"}, {"method": "r²SCAN+rVV10", "program": "our DFT code", "values": {"formation energy": -1.927, "cohesive energy": 4.29}, "volume_above_measured_percent": 0.2, "vCPU_hours": 0.024, "longest_run": "Our DFT code, r²SCAN+rVV10 single point (2 atoms, 5×5×5 k-mesh, spin-polarised): 5 s on 4 vCPUs (AMD EPYC)"}, {"method": "r²SCAN-L", "program": "VASP 6.6.1", "notes": ["In our tests this functional took one or more elements, which it isn't run on, to energies that seem too low by over 0.1 eV per atom. A compound could do the same."], "values": {"formation energy": -1.847}, "volume_above_measured_percent": 0.6}, {"method": "SCAN", "program": "VASP 6.6.1", "values": {"formation energy": -1.837}, "volume_above_measured_percent": 1.5}, {"method": "r²SCAN+rVV10, corrected for spin–orbit coupling", "program": "our DFT code", "structure_from": "r²SCAN+rVV10", "spin_orbit_shift_from": {"formation energy": "r²SCAN+rVV10+SOC in our DFT code"}, "values": {"formation energy": -1.917}, "vCPU_hours": 0.022, "longest_run": "Our DFT code, r²SCAN+rVV10+SOC single point with band energies (2 atoms, 5×5×5 k-mesh, with a search for the band edges over many further k-points): 13 s on 4 vCPUs (AMD EPYC)"}, {"method": "r²SCAN, corrected for spin–orbit coupling", "program": "our DFT code", "structure_from": "r²SCAN", "spin_orbit_shift_from": {"formation energy": "r²SCAN+SOC in our DFT code"}, "values": {"formation energy": -1.915}, "vCPU_hours": 0.011, "longest_run": "Our DFT code, r²SCAN+SOC single point with band energies (2 atoms, 5×5×5 k-mesh, with a search for the band edges over many further k-points): 6 s on 4 vCPUs (AMD EPYC)"}], "hybrid functionals": [{"method": "B3LYP", "program": "our DFT code", "values": {"formation energy": -1.94}, "volume_above_measured_percent": 5.7, "vCPU_hours": 0.069, "longest_run": "Our DFT code, B3LYP relaxation (2 atoms, 4×4×4 k-mesh, 4 steps): 7 s on 16 vCPUs (AMD EPYC)"}, {"method": "HSE06", "program": "our DFT code", "values": {"formation energy": -1.846}, "volume_above_measured_percent": 1.7, "vCPU_hours": 0.078, "longest_run": "Our DFT code, HSE06 relaxation (2 atoms, 4×4×4 k-mesh, 2 steps): 6 s on 16 vCPUs (AMD EPYC)"}, {"method": "HSE06", "program": "VASP 6.6.1", "values": {"formation energy": -1.844}, "volume_above_measured_percent": 1.6}, {"method": "HSE06+D3", "program": "our DFT code", "values": {"formation energy": -1.92}, "volume_above_measured_percent": -4.5, "vCPU_hours": 0.086, "longest_run": "Our DFT code, HSE06+D3 relaxation (2 atoms, 5×5×5 k-mesh, 4 steps): 11 s on 16 vCPUs (AMD EPYC)"}, {"method": "HSEsol", "program": "our DFT code", "values": {"formation energy": -1.862}, "volume_above_measured_percent": -1.2, "vCPU_hours": 0.068, "longest_run": "Our DFT code, HSEsol relaxation (2 atoms, 4×4×4 k-mesh, 4 steps): 9 s on 16 vCPUs (AMD EPYC)"}, {"method": "PBE0", "program": "our DFT code", "values": {"formation energy": -1.872}, "volume_above_measured_percent": 1.7, "vCPU_hours": 0.063, "longest_run": "Our DFT code, PBE0 relaxation (2 atoms, 4×4×4 k-mesh, 2 steps): 7 s on 16 vCPUs (AMD EPYC)"}, {"method": "r²SCAN0", "program": "our DFT code", "values": {"formation energy": -2.035}, "volume_above_measured_percent": 1.7, "vCPU_hours": 0.05, "longest_run": "Our DFT code, r²SCAN0 relaxation (2 atoms, 4×4×4 k-mesh, 2 steps): 4 s on 16 vCPUs (AMD EPYC)"}, {"method": "r²SCANh", "program": "our DFT code", "values": {"formation energy": -1.973}, "volume_above_measured_percent": 1.7, "vCPU_hours": 0.046, "longest_run": "Our DFT code, r²SCANh relaxation (2 atoms, 4×4×4 k-mesh, 2 steps): 4 s on 16 vCPUs (AMD EPYC)"}, {"method": "HSE06, corrected for spin–orbit coupling", "program": "our DFT code", "structure_from": "HSE06", "spin_orbit_shift_from": {"formation energy": "r²SCAN+SOC in our DFT code"}, "values": {"formation energy": -1.836}, "vCPU_hours": 0.064, "longest_run": "Our DFT code, HSE06+SOC single point (2 atoms, 4×4×4 k-mesh): 12 s on 16 vCPUs (Intel Xeon)"}]}}